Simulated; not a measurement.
{"formula": "ZnSnAsP", "space_group": "I2_12_12_1", "property": "effective masses", "method": {"name": "r²SCAN without spin–orbit coupling or phonons, as the bare bands' conductivity masses, averaged over each edge's carriers at 300 K", "program": "The DFT code and BoltzTraP2 26.3.1", "known_error": "In our tests against HSE06 with spin–orbit coupling, r²SCAN's mean masses were 8% off for the electrons of 12 semiconductors and 13% off for the holes of nine, which were mostly too light."}, "notes": ["A carrier's mass is the harmonic mean over directions.", "The distance to the next band is the least at one k-point, among the states within 0.1 eV of the edge.", "Spin–orbit coupling on its heavy atoms can change the masses markedly."], "values": {"electron_mass_mₑ": 0.069, "electron_masses_by_direction_mₑ": {"along b": 0.066, "along a": 0.067, "along c": 0.072}, "electron_density_of_states_mass_mₑ": 0.063, "effective_density_of_conduction_states_at_300_K_per_cm3": 3.9e+17, "conduction_bottom_at": "Γ", "distance_to_the_next_conduction_band_eV": 0.7, "hole_mass_mₑ": 0.38, "hole_masses_by_direction_mₑ": {"along a": 0.37, "along b": 0.38, "along c": 0.41}, "hole_density_of_states_mass_mₑ": 0.75, "effective_density_of_valence_states_at_300_K_per_cm3": 1.6e+19, "valence_top_at": "Γ", "distance_to_the_next_valence_band_eV": 0.0}, "structure": {"cell": {"a": 5.738, "b": 5.765, "c": 11.557}, "sites": [["Zn", "4c", 0, 0.25, 0.1164], ["Sn", "4c", 0, 0.25, 0.6237], ["As", "4a", 0.7791, 0, 0.25], ["P", "4b", 0.25, 0.0168, 0]], "relaxed_in": "r²SCAN", "starting_structure": "a calculated one, made by putting other elements into a structure from the Materials Project or the Crystallography Open Database and relaxing it with the learned potential PET-OMat"}, "ground_state": {"method": "r²SCAN", "program": "dft", "energy_above_hull_meV_per_atom": 5, "magnetic_order": "none"}, "notes_on_the_results": {"notes": ["The remaining notes are on the crystal's structure and ground state.", "At its size, the gap in r²SCAN is typically 20 to 40% too narrow, by our tests, and can be under half the real one."]}, "run_times": {"this_property": ["r²SCAN single point with band energies (8 atoms, 128 k-points, bands at 48 k-points): 27 s on 4 vCPUs (AMD EPYC).", "r²SCAN single point with band energies, 5 runs (8 atoms, 128 k-points): from 14 s (bands at 191 k-points) to 23 s (bands at 320 k-points) on 16 vCPUs (AMD EPYC), summing to 91 s.", "BoltzTraP2, band interpolation and Boltzmann transport (8 atoms, 5 bands, 721 irreducible k-points): 21 s on 4 vCPUs (AMD EPYC).", "Together these used 27 vCPU-minutes."]}}